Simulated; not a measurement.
{"step": "Mo(HN(CH3)2)(NH)* → Mo(NH)* + HN(CH3)2*", "face": "β-Mo₂N(001)", "about": "Part of a network of reactions for the thermal atomic layer deposition of Mo2N on itself. The slab was cut from the crystal at rev-vdW-DF2's lattice (a = 4.244, c = 7.987 Å), and is 10.3 Å thick, with its lowest 67% of atoms held and Mo and N outermost. In rev-vdW-DF2 it had the lowest surface energy of 12 endings with the film's own formula, of 8 low-index faces that aren't polar, each in its smallest cell. In rev-vdW-DF2's tests of this slab with Cl, CO and an adatom, a finer k-mesh than the energies' moved an energy of adsorption by up to 0.03 eV (1.3%), a wider cell (where the site was the same) by 0.01 eV (0.4%), and more held layers by 0.01 eV (0.6%), where the percentages are of those energies' mean size. In rev-vdW-DF2 3.5% of the bulk crystal's phonon modes are imaginary, down to 125i cm⁻¹, so it may distort, though this slab didn't. By that functional's static energies this ending would take up more N wherever the film is stable, so a lone fragment here binds to a face that would probably be partly covered. Vibrations are taken on a rigid slab, so by the reduced mass the stretch of a bond to one of its N, other than H's, can be a quarter or more too low. The film is taken to be this form of the crystal, though it may grow in another, or be amorphous.", "method": "Plane-wave PAW DFT in our DFT code. rev-vdW-DF2 made the structures and vibrations, from starts that learned potentials proposed, and r²SCAN+rVV10, optB88-vdW and RPBE are single points on those structures. optB88-vdW is close kin to rev-vdW-DF2, so their agreement shows little, and RPBE has no dispersion, so it binds large fragments too weakly. A star marks what is adsorbed. Each fragment is alone in its cell on a clean face, where a film that grows is crowded and rough. Energies are electronic, with no zero-point energy unless they say so. The slab is Mo72N36, with its lowest 72 atoms held, in a cell of 1.08 nm² by 27.5 Å, with a dipole correction. Its k-mesh is 2×2 shifted for structures and 3×3 shifted for energies, which are extrapolated from a Gaussian smearing of 0.2 eV. Each energy had a search for lower electronic states. rev-vdW-DF2's also tested for a magnet, and the other methods have spin only where it found one. Wavenumbers are with the slab held still, so by the reduced mass the stretch of a bond to one of its atoms is too low, by up to about half where that atom is much the lighter. Reactants and products are each at their lowest found, and apart, from runs that aren't among those timed here. Atoms count as bonded within 1.22 times the sum of their covalent radii plus 0.1 Å, and hollows of different stacking aren't told apart.", "search": "The learned potential PET-MAD began 18 scans and 40 guesses with the bonds half made, and refined the lowest, which it also tried at 24 other places. Another learned potential climbed from 32 copies of the lowest tops. DFT tried 4 of the lowest paths, and a lower one may exist. Moves between sites and conformers are taken to be faster than the step. One calculator jumped between all these structures, which is the likely cause of any warning on its trajectory's energy.", "known_errors": ["Against 15 barriers of small molecules on Ru, Rh, Ir and NiAl, derived from measurements (three are those of functionals that match molecular beams, one of them RPBE), the mean absolute error was 0.41 eV (46% of the mean size) in rev-vdW-DF2, 0.50 (55%) in r²SCAN+rVV10, 0.35 (39%) in optB88-vdW and 0.16 (18%) in RPBE. On average rev-vdW-DF2 put the 7 from the gas 0.56 eV (77%) too low, the 5 splittings on the surface 0.29 eV (31%) too low and the 3 recombinations 0.28 eV (22%) too high. In rev-vdW-DF2, 29 differences between them of over 0.2 eV (0.87 on average) were 58% off, and 86% had the right sign. So rev-vdW-DF2 missed our pass mark (0.2 eV and 25%, with differences under 50% off and 85% right in sign). RPBE met it. Trends between faces are barely tested. No measured case had a halogen, a precursor or a large ligand, or was on Mo or a silicide.", "In all 26 whole reactions that were checked against tabulated enthalpies (of metal halides, carbonyls and RuO₄), all four methods put the way from the gaseous precursor to the film too far uphill, by a mean 1.6 to 1.9 eV a molecule (47% to 57% of the mean size). Their spread doesn't show this error, and how it's shared among the steps is unknown.", "A random 162 steps were searched again on PET-MAD alone, about three times as hard and from another seed. In rev-vdW-DF2 its top was over 0.1 eV lower (about 14% of a typical barrier) in 24, and that much higher in 11. Only 10 of the lower ones were converged saddles that lead to the products, and those were at most 0.5 eV lower.", "As a test of the program alone, VASP made r²SCAN+rVV10 single points on the same structures for 1099 steps of smaller fragments without spin. Its barriers differed from our DFT code's by a mean 0.004 eV (0.6% of their mean size), and by at most 0.03."], "outcome": "The top is a saddle that was converged on DFT's forces, with a negative curvature along its mode. DFT relaxations from its two sides gave the structures before and after it. Those could stop at 0.05 eV/Å, so either may be a shelf and no true minimum.", "top_above_the_reactants_eV": {"rev-vdW-DF2": 1.2, "r²SCAN+rVV10": 1.19, "optB88-vdW": 1.2, "RPBE": 1.29, "range": "0.10 eV, 8% of their mean size (0.01 eV without RPBE)"}, "reaction_energy_eV": {"rev-vdW-DF2": 0.25, "r²SCAN+rVV10": 0.3, "optB88-vdW": 0.25, "RPBE": 0.43, "range": "0.18 eV, 59% of their mean size (0.05 eV without RPBE)", "signs": "agree"}, "rates": {"about": "By transition-state theory, at kT/h over the highest in free energy of the top and the two sides, with no tunnelling, diffusion or count of equivalent paths. Where two fragments meet, a constant is per site, and is to be multiplied by both coverages. The adsorbate's atoms vibrate harmonically on a rigid slab, with imaginary modes and those under 50 cm⁻¹ raised to that, which understates the entropy of what is loosely bound.", "°C": [200, 300, 400], "forward": {"rev-vdW-DF2_zero_point_change_to_the_top_eV": -0.06, "rev-vdW-DF2_prefactor_over_the_top_at_300_°C_per_s": "7.0e+12", "log10_rate_constant_per_s": {"rev-vdW-DF2": [0.7, 2.9, 4.4], "r²SCAN+rVV10": [0.8, 2.9, 4.4], "optB88-vdW": [0.6, 2.8, 4.3], "RPBE": [-0.3, 2.0, 3.7], "range": [1.1, 0.9, 0.7], "range_without_RPBE": [0.2, 0.1, 0.1]}}, "backward": {"rev-vdW-DF2_zero_point_change_to_the_top_eV": -0.04, "rev-vdW-DF2_prefactor_over_the_top_at_300_°C_per_s": "7.4e+12", "log10_rate_constant_per_s": {"rev-vdW-DF2": [3.2, 4.9, 6.1], "r²SCAN+rVV10": [3.7, 5.4, 6.5], "optB88-vdW": [3.1, 4.8, 6.1], "RPBE": [4.0, 5.6, 6.7], "range": [0.9, 0.8, 0.6], "range_without_RPBE": [0.6, 0.6, 0.4]}}}, "in_rev-vdW-DF2": {"apart": {"Mo(HN(CH3)2)(NH)*": "Mo to 4 Mo; N to 2 Mo", "Mo(NH)*": "Mo to 4 Mo; N to 1 Mo", "HN(CH3)2*": "N to 1 Mo"}, "along_the_path": {"before": {"eV_against_the_top_on_the_structures_mesh": -1.17, "parting_Mo1–N6_Å": 2.23, "bonded": "Mo to 4 Mo; N to 1 Mo"}, "top": {"eV_against_the_top_on_the_structures_mesh": 0.0, "parting_Mo1–N6_Å": 2.69, "bonded": "Mo to 5 Mo; N to 1 Mo"}, "after": {"eV_against_the_top_on_the_structures_mesh": -0.4, "parting_Mo1–N6_Å": 3.53, "bonded": "Mo to 5 Mo; N to 1 Mo (×2)"}}, "at_the_top": {"bonds_to_the_slab_Å": {"Mo1–Mo(s)": [2.5, 2.59, 2.61, 2.74, 3.29], "N12–Mo(s)": [2.13]}, "own_bonds_Å": {"C2–N6": 1.48, "N6–C8": 1.48, "Mo1–N12": 1.89}, "bader_charge_e": -0.22, "bader_charges_e": {"Mo1": 0.61, "C2": 0.29, "N6": -1.02, "C8": 0.3, "N12": -1.16}, "work_function_eV": {"clean": 4.15, "with_it": 3.47}, "d_band_centre_of_the_bonded_atoms_when_clean_eV": -0.33, "largest_move_of_a_slab_atom_Å": 0.13, "wavenumbers_cm-1": "134i 64 78 90 115 130 151 160 190 202 212 278 331 400 515 640 705 850 965 992 1044 1105 1168 1219 1375 1388 1406 1418 1432 1435 1450 2897 2909 2955 2986 3020 3025 3088 3307", "structure_Å": "Mo1 0.00 0.00 1.26; C2 0.47 2.49 3.25; H3 0.90 3.15 4.02; H4 -0.25 3.06 2.63; H5 -0.07 1.68 3.76; N6 1.52 1.93 2.38; H7 1.96 2.71 1.86; C8 2.58 1.26 3.15; H9 3.03 1.95 3.89; H10 3.36 0.91 2.47; H11 2.17 0.38 3.67; N12 1.03 -1.44 1.93; H13 0.92 -2.30 2.48; Mo(s) -0.09 -0.02 -2.02; Mo(s) 1.44 1.52 -0.26; Mo(s) -1.59 -1.43 -0.23; Mo(s) 1.36 -1.52 -0.17; Mo(s) -1.71 1.54 -0.23"}}, "doubts": ["Some of these results are doubtful; see the notes after them."], "notes_on_the_results": {"doubts": ["Mo(NH)* had the program's warning on its electronic state: density in vacuum."]}, "run_times": ["a search for a fragment's poses with the learned potential PET-MAD (121 atoms): 938 s on 16 vCPUs (AMD EPYC).", "a search for a step's saddles with the learned potential PET-MAD (121 atoms): 3,345 s on 16 vCPUs (AMD EPYC).", "rev-vdW-DF2 search for a saddle and its ends in our DFT code, with the learned potential PET-MAD choosing the steps, 2 runs (121 atoms): 997 to 2,983 s each on 16 vCPUs (AMD EPYC, Intel Xeon).", "rev-vdW-DF2 relaxation of a slab in our DFT code (108 atoms): 56 s on 16 vCPUs (AMD EPYC).", "rev-vdW-DF2 single point on a slab in our DFT code, with a search for lower electronic states, 3 runs (108 to 121 atoms): 31 to 1,487 s each on 16 vCPUs (AMD EPYC, Intel Xeon).", "r²SCAN+rVV10 single point on a slab in our DFT code, with a search for lower electronic states, 2 runs (108 to 121 atoms): 227 to 448 s each on 16 vCPUs (AMD EPYC, Intel Xeon).", "optB88-vdW single point on a slab in our DFT code, with a search for lower electronic states, 2 runs (108 to 121 atoms): 95 to 168 s each on 16 vCPUs (Intel Xeon).", "RPBE single point on a slab in our DFT code, with a search for lower electronic states, 2 runs (108 to 121 atoms): 122 to 138 s each on 16 vCPUs (Intel Xeon).", "searches for saddles and their ends with a learned potential, and not DFT (121 atoms): 38 s on one shared H100.", "rev-vdW-DF2 force constants of an adsorbate by finite differences in our DFT code, 3 runs (121 atoms): 709 to 2,598 s each on 16 vCPUs (AMD EPYC, Intel Xeon)."]}